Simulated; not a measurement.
{"step": "AlBrCl* → AlCl* + Br*", "face": "γ-TiAl(110)", "about": "Part of a network of reactions for the thermal atomic layer deposition of TiAl on itself. The slab was cut from the crystal at rev-vdW-DF2's lattice (a = 2.808, c = 4.064 Å), and is 8.4 Å thick, with its lowest 57% of atoms held and Al outermost. Its indices are those of the usual four-atom cell, whose a is √2 times that one. In rev-vdW-DF2 it had the lowest surface energy, by only 1 to 3%, of 8 endings of 5 low-index faces that aren't polar, each in its smallest cell, at chemical potentials midway between those of the film's equilibria with its two neighbouring solids. In rev-vdW-DF2's tests of this slab with Cl, CO and an adatom, a finer k-mesh than the energies' moved an energy of adsorption by up to 0.02 eV (1.3%), a wider cell (where the site was the same) by 0.02 eV (1.4%), and more held layers by 0.09 eV (6.0%), where the percentages are of those energies' mean size. The film is taken to be this form of the crystal, though it may grow in another, or be amorphous. The clean slab has no moment in rev-vdW-DF2, but r²SCAN+rVV10 has a magnetic state that is 5 meV an atom lower, which isn't used.", "method": "Plane-wave PAW DFT in our DFT code. rev-vdW-DF2 made the structures and vibrations, from starts that learned potentials proposed, and r²SCAN+rVV10, optB88-vdW and RPBE are single points on those structures. optB88-vdW is close kin to rev-vdW-DF2, so their agreement shows little, and RPBE has no dispersion, so it binds large fragments too weakly. A star marks what is adsorbed. Each fragment is alone in its cell on a clean face, where a film that grows is crowded and rough. Energies are electronic, with no zero-point energy unless they say so. The slab is Al48Ti36, with its lowest 48 atoms held, in a cell of 1.37 nm² by 25 Å, with a dipole correction. Its k-mesh is 2×2 shifted for structures and 3×3 for energies, which are extrapolated from a Gaussian smearing of 0.2 eV. Each energy had a search for lower electronic states. rev-vdW-DF2's also tested for a magnet, and the other methods have spin only where it found one. Wavenumbers are with the slab held still, so by the reduced mass the stretch of a bond to one of its atoms is too low, by up to about half where that atom is much the lighter. Reactants and products are each at their lowest found, and apart, from runs that aren't among those timed here. Atoms count as bonded within 1.22 times the sum of their covalent radii plus 0.1 Å, and hollows of different stacking aren't told apart.", "search": "The learned potential PET-MAD began 18 scans and 40 guesses with the bonds half made, and refined the lowest, which it also tried at 24 other places. Another learned potential climbed from 32 copies of the lowest tops. DFT tried 3 of the lowest paths, and a lower one may exist. Moves between sites and conformers are taken to be faster than the step. One calculator jumped between all these structures, which is the likely cause of any warning on its trajectory's energy.", "known_errors": ["Against 15 barriers of small molecules on Ru, Rh, Ir and NiAl, derived from measurements (three are those of functionals that match molecular beams, one of them RPBE), the mean absolute error was 0.41 eV (46% of the mean size) in rev-vdW-DF2, 0.50 (55%) in r²SCAN+rVV10, 0.35 (39%) in optB88-vdW and 0.16 (18%) in RPBE. On average rev-vdW-DF2 put the 7 from the gas 0.56 eV (77%) too low, the 5 splittings on the surface 0.29 eV (31%) too low and the 3 recombinations 0.28 eV (22%) too high. In rev-vdW-DF2, 29 differences between them of over 0.2 eV (0.87 on average) were 58% off, and 86% had the right sign. So rev-vdW-DF2 missed our pass mark (0.2 eV and 25%, with differences under 50% off and 85% right in sign). RPBE met it. Trends between faces are barely tested. No measured case had a halogen, a precursor or a large ligand, or was on Mo or a silicide.", "In all 26 whole reactions that were checked against tabulated enthalpies (of metal halides, carbonyls and RuO₄), all four methods put the way from the gaseous precursor to the film too far uphill, by a mean 1.6 to 1.9 eV a molecule (47% to 57% of the mean size). Their spread doesn't show this error, and how it's shared among the steps is unknown.", "A random 162 steps were searched again on PET-MAD alone, about three times as hard and from another seed. In rev-vdW-DF2 its top was over 0.1 eV lower (about 14% of a typical barrier) in 24, and that much higher in 11. Only 10 of the lower ones were converged saddles that lead to the products, and those were at most 0.5 eV lower.", "As a test of the program alone, VASP made r²SCAN+rVV10 single points on the same structures for 1099 steps of smaller fragments without spin. Its barriers differed from our DFT code's by a mean 0.004 eV (0.6% of their mean size), and by at most 0.03."], "outcome": "The top is a saddle that was converged on DFT's forces, with a negative curvature along its mode. DFT relaxations from its two sides gave the structures before and after it. Those could stop at 0.05 eV/Å, so either may be a shelf and no true minimum.", "top_above_the_reactants_eV": {"rev-vdW-DF2": 0.28, "r²SCAN+rVV10": 0.31, "optB88-vdW": 0.26, "RPBE": 0.27, "range": "0.05 eV, 18% of their mean size (0.05 eV without RPBE)"}, "reaction_energy_eV": {"rev-vdW-DF2": 0.21, "r²SCAN+rVV10": 0.23, "optB88-vdW": 0.2, "RPBE": 0.17, "range": "0.06 eV, 30% of their mean size (0.03 eV without RPBE)", "signs": "agree"}, "rates": {"about": "By transition-state theory, at kT/h over the highest in free energy of the top and the two sides, with no tunnelling, diffusion or count of equivalent paths. Where two fragments meet, a constant is per site, and is to be multiplied by both coverages. The adsorbate's atoms vibrate harmonically on a rigid slab, with imaginary modes and those under 50 cm⁻¹ raised to that, which understates the entropy of what is loosely bound.", "°C": [200, 300, 400], "forward": {"rev-vdW-DF2_zero_point_change_to_the_top_eV": -0.01, "rev-vdW-DF2_prefactor_over_the_top_at_300_°C_per_s": "3.3e+12", "log10_rate_constant_per_s": {"rev-vdW-DF2": [9.6, 10.1, 10.5], "r²SCAN+rVV10": [9.3, 9.9, 10.3], "optB88-vdW": [9.8, 10.3, 10.6], "RPBE": [9.7, 10.2, 10.6], "range": [0.5, 0.4, 0.3], "range_without_RPBE": [0.5, 0.4, 0.3]}}, "backward": {"rev-vdW-DF2_zero_point_change_to_the_top_eV": 0.0, "rev-vdW-DF2_prefactor_over_the_top_at_300_°C_per_s": "1.2e+12", "log10_rate_constant_per_s": {"rev-vdW-DF2": [11.3, 11.5, 11.6], "r²SCAN+rVV10": [11.2, 11.4, 11.5], "optB88-vdW": [11.4, 11.5, 11.6], "RPBE": [11.1, 11.2, 11.4], "range": [0.3, 0.3, 0.2], "range_without_RPBE": [0.2, 0.1, 0.1]}}}, "in_rev-vdW-DF2": {"apart": {"AlBrCl*": "Al to 4 Al and 1 Ti; Br to 1 Al; Cl to 1 Al", "AlCl*": "Al to 4 Al and 1 Ti", "Br*": "Br to 2 Al"}, "along_the_path": {"before": {"eV_against_the_top_on_the_structures_mesh": -0.27, "parting_Al1–Br2_Å": 2.4, "bonded": "Al to 4 Al and 1 Ti; Br to 1 Al; Cl to 1 Al"}, "top": {"eV_against_the_top_on_the_structures_mesh": 0.0, "parting_Al1–Br2_Å": 3.27, "bonded": "Al to 4 Al and 1 Ti; Br to 1 Al"}, "after": {"eV_against_the_top_on_the_structures_mesh": -0.09, "parting_Al1–Br2_Å": 3.87, "bonded": "Al to 4 Al and 1 Ti; Br to 2 Al"}}, "at_the_top": {"bonds_to_the_slab_Å": {"Al1–Ti(s)": [2.54], "Al1–Al(s)": [2.81, 2.81, 2.89, 2.89], "Br2–Al(s)": [2.44]}, "own_bonds_Å": {"Al1–Cl3": 2.12}, "bader_charge_e": -1.01, "bader_charges_e": {"Al1": 0.56, "Br2": -0.76, "Cl3": -0.81}, "work_function_eV": {"clean": 4.29, "with_it": 4.84}, "d_band_centre_of_the_bonded_atoms_when_clean_eV": 1.13, "largest_move_of_a_slab_atom_Å": 0.2, "wavenumbers_cm-1": "45i 31 40 68 99 150 172 197 523", "structure_Å": "Al1 0.00 0.00 1.23; Br2 1.96 2.35 2.40; Cl3 -0.37 -0.50 3.26; Ti(s) 0.04 0.13 -1.31; Al(s) -2.16 -1.27 -0.03; Al(s) 2.17 -1.29 -0.01; Al(s) -2.12 1.52 -0.01; Al(s) 2.19 1.51 0.11"}}, "run_times": ["a search for a fragment's poses with the learned potential PET-MAD (87 atoms): 599 s on 16 vCPUs (Intel Xeon).", "a search for a step's saddles with the learned potential PET-MAD (87 atoms): 452 s on 16 vCPUs (AMD EPYC).", "rev-vdW-DF2 search for a saddle and its ends in our DFT code, with the learned potential PET-MAD choosing the steps, 2 runs (87 atoms): 257 to 411 s each on 16 vCPUs (AMD EPYC).", "rev-vdW-DF2 relaxation of a slab in our DFT code (84 atoms): 24 s on 16 vCPUs (AMD EPYC).", "rev-vdW-DF2 single point on a slab in our DFT code, with a search for lower electronic states, 3 runs (84 to 87 atoms): 22 to 583 s each on 16 vCPUs (AMD EPYC, Intel Xeon).", "r²SCAN+rVV10 single point on a slab in our DFT code, with a search for lower electronic states, 2 runs (84 to 87 atoms): 85 to 171 s each on 16 vCPUs (AMD EPYC, Intel Xeon).", "optB88-vdW single point on a slab in our DFT code, with a search for lower electronic states, 2 runs (84 to 87 atoms): 35 to 73 s each on 16 vCPUs (AMD EPYC, Intel Xeon).", "RPBE single point on a slab in our DFT code, with a search for lower electronic states, 2 runs (84 to 87 atoms): 26 to 67 s each on 16 vCPUs (AMD EPYC, Intel Xeon).", "searches for saddles and their ends with a learned potential, and not DFT (87 atoms): 28 s on one shared H100.", "rev-vdW-DF2 force constants of an adsorbate by finite differences in our DFT code (87 atoms): 243 s on 16 vCPUs (AMD EPYC)."]}